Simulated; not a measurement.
{"formula": "BeMnSe2", "space_group": "I-42d", "property": "magnetocrystalline anisotropy and orbital moments", "method": {"name": "r²SCAN with spin–orbit coupling, in the projected form, by second variation, without the spins' canting", "program": "dft", "known_error": "On insulators with first-row d³ or high-spin d⁵ ions in our tests, it missed the measured anisotropy by up to 0.35 meV per magnetic atom. On eight of those in the DFT code, second variation missed by up to 0.13 meV, which was half of that crystal's measured value, and gave the wrong sign for one with a tiny anisotropy. r²SCAN has no unique form for spins that can tilt. On 60 random magnets with small cells, in the DFT code but with older PAW data and coarser k-meshes, the spin–orbit part in its multicollinear form, which we trust less, differed from the projected form's by a median of 21%, and had the other sign for 6."}, "notes": ["In the calculated order, spins are opposed in all of the Mn–Mn pairs at 3.85 Å and in none at 5.58 Å. The real crystal's pattern can be another.", "The anisotropy is for 0 K, and includes the dipolar energy. We haven't tested the orbital moments against measurements.", "The remaining notes are on the crystal's structure and ground state.", "r²SCAN can choose the wrong magnetic order, or give one to a crystal that really has none."], "caution": "Some of these results are doubtful; see the notes after them.", "values": {"anisotropy_constant_MJ_per_m3": 0.14, "anisotropy_energy_meV_per_magnetic_atom": 0.073, "easy_axis": "c", "direction_is_clear_of_the_known_error": false, "orbital_moments_μB": {"spins along c": {"Mn": 0.015}, "spins along a": {"Mn": 0.012}}}, "structure": {"cell": {"a": 5.583, "c": 10.631}, "sites": [["Be", "4a", 0, 0, 0], ["Mn", "4b", 0, 0, 0.5], ["Se", "8d", 0.2082, 0.25, 0.125]], "relaxed_in": "r²SCAN", "starting_structure": "a calculated one from the Alexandria database"}, "ground_state": {"method": "r²SCAN", "program": "dft", "energy_above_hull_meV_per_atom": 30, "magnetic_order": "antiferromagnetic"}, "notes_on_the_results": {"notes": ["Spin–orbit coupling is added to the collinear state by second variation. In r²SCAN the spin moments within atomic spheres are Mn ±4.24 μB. Without spin–orbit coupling, and on a rough k-mesh, the gap is about 2.8 eV.", "The easy axis comes out as c. Spins at right angles to it, along a, cost 0.073 meV per magnetic atom more, so K = 0.140 MJ/m³, to within about 0.006 from the k-points and their smearing. In our tests on insulators semilocal functionals have missed by as much as this K, so which direction is easiest is in some doubt.", "In meV per magnetic atom, the energy along a less that along c is made of +0.094 from spin–orbit coupling in second variation and −0.021 from the dipolar fields between the atoms (without a sample's shape). Half the change in each element's spin–orbit energy is Be +0.000, Mn +0.043, Se +0.050. That splits what two elements cause together equally between them, and would add up to the first part if second order were exact.", "Orbital moments are means over a site's atoms, projected on orthogonalised (Löwdin) atomic orbitals, in second variation, and positive where parallel to the atom's spin.", "The dipolar part is summed over the spin density of the run without spin–orbit coupling. It leaves out each atom's field on itself, taking an atom to be all the points that lie nearest to it. With touching spheres as the atoms, it would be −0.017 meV per magnetic atom, in place of −0.021.", "In its projected form, r²SCAN sees the spin density only along the direction that is being tested, so a tilt of the spins away from that direction has no exchange field. Symmetry lets the spins cant when they lie along some of these directions. The projected form leaves out the energy of that canting, which can exceed the whole anisotropy, and reverse its sign. Second variation in the multicollinear form, which includes canting but can also give an ion a false anisotropy, above all one of spin ½, would make the whole energy along a less that along c +0.057 meV per magnetic atom, in place of +0.073.", "The finest k-mesh has 600 points, with a smearing of 0.05 eV. The directions are compared by their free energies at that smearing. The PAW data and the cutoff, of 528 eV, are the defaults of the DFT code.", "The remaining notes are on the crystal's structure and ground state.", "Without a U, the gap in r²SCAN of a compound with moments on an open d shell can be several times too narrow."]}, "run_times": {"this_property": ["r²SCAN single point (8 atoms, 75 k-points, spin-polarised): 11 s on 4 vCPUs (Intel Xeon).", "NumPy and SciPy, dipolar sum over the spin density: 5 s on 4 vCPUs (Intel Xeon).", "r²SCAN single point with force-theorem magnetic anisotropy, continued from the converged state, 2 runs (8 atoms, 75 k-points, 600-point k-mesh for the non-self-consistent bands, spin-polarised): 98 s to 2.4 min each on 4 vCPUs (Intel Xeon).", "Together these used 17 vCPU-minutes."]}}